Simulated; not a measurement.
{"formula": "Zr3Rh2Pd", "space_group": "Cmmm", "property": "plasma frequency and Fermi velocity", "method": {"name": "r²SCAN", "program": "The DFT code and BoltzTraP2 26.3.1", "known_error": "In our tests on 28 metals, its plasma frequencies missed the measured ones by 13% in the median and were mostly too high, most of all in the magnets Fe and FeSn, at 1.7 and 2.6 times the measured."}, "notes": ["BoltzTraP2 interpolated the bands from 822 irreducible k-points. The sums over the Fermi surface are at 300 K, without spin–orbit coupling. The plasma frequency is Drude's, unscreened. All electrons are taken to have one mean free path λ, which isn't calculated. Correlations that make electrons heavier are left out."], "values": {"plasma_frequency_eV": 5.66, "rms_fermi_velocity_1e5_m_per_s": 4.79, "resistivity_times_mean_free_path_1e-16_ohm_m2": 7.67, "lowest_plasma_frequency_eV": 4.77, "highest_plasma_frequency_eV": 6.15, "resistivity_times_mean_free_path_along_best_axis_1e-16_ohm_m2": 6.72, "resistivity_times_mean_free_path_along_worst_axis_1e-16_ohm_m2": 10.3}, "structure": {"cell": {"a": 4.741, "b": 14.196, "c": 3.2}, "sites": [["Zr", "2a", 0, 0, 0], ["Zr", "4i", 0, 0.3288, 0], ["Rh", "4j", 0, 0.1621, 0.5], ["Pd", "2c", 0.5, 0, 0.5]], "relaxed_in": "r²SCAN", "starting_structure": "a calculated one from the Alexandria database"}, "ground_state": {"method": "r²SCAN", "program": "dft", "energy_above_hull_meV_per_atom": 86, "magnetic_order": "none"}, "notes_on_the_results": {"notes": ["The plasma frequency is 6.15 eV along c, 5.96 along a and 4.77 along b, with a root mean square of 5.66. On their own k-mesh, these sums have 0.96 states per eV and atom at the Fermi level.", "The resistivity times λ is 6.72 × 10⁻¹⁶ Ω m² along c, 6.87 along a and 10.3 along b, with a harmonic mean of 7.67."]}, "run_times": {"this_property": ["r²SCAN single point with band energies (6 atoms, 384 k-points, bands at 132 k-points): 17 s on 4 vCPUs (Intel Xeon).", "r²SCAN single point with band energies, 4 runs (6 atoms, 384 k-points): from 7 s (bands at 320 k-points) to 26 s (bands at 822 k-points) on 16 vCPUs, summing to 57 s.", "BoltzTraP2, band interpolation and Boltzmann transport, 3 runs (6 atoms): from 6 s (7 bands, 132 irreducible k-points) to 9 s (8 bands, 822 irreducible k-points) on 4 vCPUs (Intel Xeon), summing to 22 s.", "Together these used 18 vCPU-minutes."]}}